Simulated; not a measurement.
{"formula": "HgN2F2", "space_group": "C2/m", "property": "spin–orbit splittings at the band edges", "method": {"name": "r²SCAN with spin–orbit coupling", "program": "dft", "known_error": "In our tests on 11 semiconductors with no atom heavier than tellurium, r²SCAN's split-off energies were typically 5% under the measured ones (in Carrier and Wei, arXiv:cond-mat/0403409), while its gaps are usually too narrow, and its spin splittings have had only one test against measurement (Sakano et al., arXiv:1205.3005)."}, "notes": ["The bands, and so the gap, were made self-consistent with spin–orbit coupling, with no atom moved.", "The crystal has an inversion, which with time reversal keeps every level twofold, so no band's spins are split.", "Coordinates of k are in the reciprocal axes of the conventional cell.", "The remaining notes are on the crystal's structure and ground state.", "The gap in r²SCAN+rVV10 is typically 20 to 30% too narrow, by our tests.", "With spin–orbit coupling a gap in r²SCAN+rVV10 is usually too narrow, so it needn't be nearer the real one than the gap without."], "values": {"r²SCAN_gap_without_the_coupling_eV": 2.55, "r²SCAN_gap_with_the_coupling_eV": 2.29, "valence_top_at": "zone-boundary point k = (0, 0, 0.5)", "conduction_bottom_at": "zone-boundary point k = (0, 0, 0.5)", "valence_spin_splitting_meV": 0, "valence_spin_splitting_coefficient_α_eV_Å": 0, "conduction_spin_splitting_meV": 0, "conduction_spin_splitting_coefficient_α_eV_Å": 0}, "structure": {"cell": {"a": 6.349, "b": 3.65, "c": 7.223, "beta": 96.71}, "sites": [["Hg", "2a", 0, 0, 0], ["N", "4i", 0.0295, 0, 0.4319], ["F", "4i", 0.3169, 0, 0.8671]], "relaxed_in": "r²SCAN+rVV10", "starting_structure": "a calculated one from the Alexandria database"}, "ground_state": {"method": "r²SCAN+rVV10", "program": "dft", "energy_above_hull_meV_per_atom": 73, "magnetic_order": "none"}, "notes_on_the_results": {"notes": ["Without the coupling, neither edge is a threefold level that lies clear of the other bands, so no split-off energy is given."]}, "run_times": {"this_property": ["r²SCAN single point, 2 runs (5 atoms): 4 s (120 k-points) and 9 s (500 k-points) on 4 vCPUs (Intel Xeon).", "r²SCAN single point with band energies, 3 runs (5 atoms, 120 k-points): from 5 s (bands at 22 k-points) to 11 s (bands at 18 k-points) on 4 vCPUs (Intel Xeon), summing to 26 s.", "r²SCAN+SOC single point with band energies (5 atoms, 120 k-points, with a search for the band edges over many further k-points): 7 s on 16 vCPUs (Intel Xeon).", "Together these used 4.5 vCPU-minutes."]}}